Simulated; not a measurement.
{"formula": "CaAlF5", "space_group": "C2/c", "property": "point defect", "of": {"defect": "interstitial H"}, "method": {"name": "r²SCAN supercell at one k-point, searched from several starting structures in PBEsol, relaxed in VASP, given its energies by single points in our DFT code, corrected for its size, and set against HSE06's band edges", "program": "VASP 6.6.1 for the supercells' structures, with our DFT code for their energies, our DFT code for the band edges and the permittivity, and pydefect 0.10.1 for the correction", "known_error": "Hydrogen's levels were 0.07 eV from measured ones on average in eight semiconductors, though in wide gaps it came out deep where a shallow state is also seen; formation energies were 0.5 eV off for Schottky and Frenkel pairs, nearly all in halides, and a like calculation of neutral oxygen vacancies was 0.8 eV off. All those tests but the oxygen vacancies' had VASP's energies for the supercells, and not our DFT code's. The cells weren't relaxed again in our DFT code, which would usually change the energies only slightly. A capture's relaxation and emission peak are more sensitive to that."}, "notes": ["Charges from +1 to −1 were calculated, in a supercell of 70 atoms whose images lie 9.7 Å apart. There, at one mean-value k-point, away from Γ, VASP relaxed eleven defect structures with PBEsol, and then, with r²SCAN, the best at each charge that the defect held. A relaxation stops, often at its first step in the second functional, once it is predicted to gain under 4 meV more in the first or 8 meV in the second, and that gain is counted. One that runs out of steps may have up to 50 meV left. The size correction (after Kumagai and Oba) uses a static permittivity of 4.4 to 6.6 by axis.", "Only its likeliest places were calculated, so a lower one may have been missed. Only the nearest neighbours are listed, so longer bonds may be left out. HSE06 often makes so wide a gap too narrow, by a few tenths of an eV or, in the widest, by over 2 eV, so levels may lie further from one edge or both than is given, and one just inside the true gap may be missed. The edges' error also passes into the formation energies of charged states, and of those with a shallow or localised carrier.", "The remaining notes are on the crystal's structure and ground state.", "The gap of a halide in r²SCAN is typically 25 to 35% too narrow, by our tests."], "values": {"host_band_gap_eV": 9.63, "stable_charges": [1, -1], "transition_levels": [{"charges": "+1/-1", "above_valence_band_eV": 6.47, "below_conduction_band_eV": 3.16}], "formation_energy_with_fermi_level_at_valence_band_top_eV": {"+1": -3.3, "0": 3.41, "-1": 9.64}, "formation_energy_with_fermi_level_in_mid_gap_eV": 1.51, "growth_for_these_energies": {"favours_the_defect": "most", "chemical_potentials_from_elements_at_0_K_eV": {"H": -0.71}, "in_equilibrium_with": ["H₂ gas at 1000 K and 1 bar"]}, "capture_of_a_carrier": {"charge_before": -1, "captures": "hole", "zero_phonon_line_eV": 6.23, "relaxation_energy_eV": 3.73, "mean_phonon_energy_meV": 48, "huang_rhys_factor": 78.1, "classical_barrier_to_nonradiative_capture_eV": 0.42, "emission_peak_if_radiative_eV": 2.5, "emission_width_at_300_K_eV": 1.17}}, "structure": {"cell": {"a": 8.722, "b": 6.311, "c": 7.324, "beta": 114.95}, "sites": [["Ca", "4e", 0, 0.4553, 0.25], ["Al", "4a", 0, 0, 0], ["F", "4e", 0, 0.0598, 0.25], ["F", "8f", 0.0123, 0.2836, 0.9725], ["F", "8f", 0.2219, 0.0188, 0.6139]], "relaxed_in": "r²SCAN", "starting_structure": "a measured one from the Crystallography Open Database"}, "ground_state": {"method": "r²SCAN", "program": "our DFT code", "energy_above_hull_meV_per_atom": 5, "magnetic_order": "none"}, "notes_on_the_results": {"notes": ["Aligned by the mean electrostatic potential, HSE06's valence-band top lies 1.11 eV below r²SCAN's, and its conduction-band bottom 0.31 eV above r²SCAN's, whose gap is 8.21 eV with the supercell's settings. Unless it is said below, a deep level stays put while those edges move, so its depth changes by that edge's shift.", "The formation energies and levels are from single points in our DFT code with r²SCAN, at the same k-point, on the structures that VASP relaxed: the perfect cell's and the defect's at charges of +1, 0 and −1. The elements' energies are our DFT code's too, as the chemical potentials are. The structures, the spins, the orbitals that decide which states count and the relaxation that follows a capture are VASP's. So are r²SCAN's own gap and band edges above, and the energy by which the perfect crystal traps a carrier, which therefore compares only roughly with the energies here.", "The level (+1/−1) takes more than one electron at once (negative U), and there the charge 0 lies 0.24 eV higher.", "At a charge of +1, it has 2 F at 1.11 to 1.21 Å. At a charge of −1, it has 1 Al at 1.69 Å and 1 Ca at 2.29 Å, and one F atom has moved 1.3 Å away from it.", "At a charge of −1 the defect can capture a hole from the valence-band top, which frees 6.23 eV. The atoms then move, by 7.7 amu^½ Å in mass-weighted distance, and give 3.73 eV to phonons, so the emission peaks at 2.50 eV. Of that relaxation, 0.67 eV is the correction for the cell's size, mostly for the ions' polarisation beyond it. The motion and its forces are only those within the cell. By the forces that set off that motion, the phonons' mean energy is 48 meV, and so the Huang–Rhys factor is 78. That makes the band 0.99 eV wide at half its height in the cold, and 1.17 eV at 300 K. The two states' parabolas cross 0.42 eV up, which is the classical barrier to capture without light. Any error in HSE06's gap passes into these energies. This capture is at the level (0/−1), 6.23 eV above the valence-band top and 3.40 eV below the conduction-band bottom. That isn't among the levels above, since the state at a charge of 0 misses being stable by 0.24 eV where it comes nearest. In that state, with one unpaired electron and 71% of the atoms' spin on one H, it has 5 F at 2.16 to 2.27 Å and 1 Ca at 2.55 Å. Stiff modes rule the phonons' mean energy, so the Huang–Rhys factor is a lower bound. The hole is taken from its band's edge, though by this method it first traps itself in this crystal, by 1.73 eV, which would lower the zero-phonon line by as much. In our tests in GaN, this method's emission peaks were 0.15 to 0.9 eV too low.", "H₂ is taken as no richer than at 1000 K and 1 bar, and all else is at 0 K. Steam and hydrogen's other gaseous compounds are counted only as solids at 0 K, so in a crystal that hydrogen reduces easily the true formation energy is higher. With the Fermi level less than 3.30 eV above the valence-band top its energy is below zero, so it would form until it had pushed the Fermi level back."]}, "run_times": {"this_property": ["Our DFT code, r²SCAN single point, 5 runs: from 7 s (14 atoms, 60 k-points) to 47 s (70 atoms, 1 k-point) on 4 vCPUs, summing to 1.9 min.", "Our DFT code, HSE06 single point with band energies (14 atoms, 32 k-points, bands at 2 k-points): 44 s on 16 vCPUs (AMD EPYC).", "Our DFT code, r²SCAN single point with band energies (14 atoms, 100 k-points, bands at 4 k-points): 11 s on 4 vCPUs (AMD EPYC).", "Our DFT code, r²SCAN DFPT Γ-point phonons, permittivity and Born charges with their ground state (14 atoms, 60 k-points, further k-points of its own for the field's response): 19 s on 16 vCPUs (AMD EPYC).", "pydefect, finite-size charge corrections, 12 runs: 2 to 3 s each on 4 vCPUs (AMD EPYC), summing to 29 s.", "Its runs, timed or not, include those on the perfect crystal, and any on an element, but not those behind its hull of competing phases."]}}